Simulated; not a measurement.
{"formula": "Bi2TeI", "space_group": "R-3m", "property": "effective masses", "method": {"name": "r²SCAN+rVV10 without spin–orbit coupling or phonons, as the bare bands' conductivity masses, averaged over each edge's carriers at 300 K", "program": "The DFT code and BoltzTraP2 26.3.1", "known_error": "In our tests on two lead chalcogenides, of whose gaps spin–orbit coupling takes much, masses without it were about four times the measured ones or more."}, "notes": ["A carrier's mass is the harmonic mean over directions.", "The distance to the next band is the least at one k-point, among the states within 0.1 eV of the edge.", "Coordinates of k are in the reciprocal axes of the conventional cell.", "The remaining notes are on the crystal's structure and ground state.", "Without spin–orbit coupling, the gap in r²SCAN+rVV10 of a compound of Pb, Bi or Po can be far wider than the real one, as it is in PbTe and Bi₂Te₃.", "With spin–orbit coupling a gap in r²SCAN+rVV10 is usually too narrow, so it needn't be nearer the real one than the gap without."], "caution": "Some of these results are doubtful; see the notes after them.", "values": {"electron_mass_mₑ": 0.11, "electron_masses_by_direction_mₑ": {"in the ab plane": 0.083, "along c": 0.44}, "electron_density_of_states_mass_mₑ": 0.11, "effective_density_of_conduction_states_at_300_K_per_cm3": 9.3e+17, "conduction_bottom_at": "zone-boundary point k = (0, 0, 1.5)", "distance_to_the_next_conduction_band_eV": 0.46, "hole_mass_mₑ": 0.67, "hole_masses_by_direction_mₑ": {"in the ab plane": 0.48, "along c": 3.2}, "hole_density_of_states_mass_mₑ": 3.0, "effective_density_of_valence_states_at_300_K_per_cm3": 1.3e+20, "valence_top_at": "near k = (0.07, 0.07, 1.5)", "distance_to_the_next_valence_band_eV": 0.0}, "structure": {"cell": {"a": 4.374, "c": 55.272}, "sites": [["Bi", "6c", 0, 0, 0.0585], ["Bi", "6c", 0, 0, 0.1818], ["Te", "6c", 0, 0, 0.3055], ["I", "6c", 0, 0, 0.4296]], "relaxed_in": "r²SCAN+rVV10", "starting_structure": "a calculated one from the Materials Project"}, "ground_state": {"method": "r²SCAN+rVV10", "program": "dft", "energy_above_hull_meV_per_atom": 20, "magnetic_order": "none"}, "notes_on_the_results": {"notes": ["Spin–orbit coupling, which is left out, takes much of HSE06's gap, so the real masses may be far from these, and even several times lighter.", "The valence band comes within 0.02 eV of its top at a point near k = (0.08, 0.01, 0.65) too.", "With spin–orbit coupling HSE06 leaves little or no gap, so the real crystal may be a semimetal without these band edges."]}, "run_times": {"this_property": ["r²SCAN+rVV10 single point with band energies, 2 runs (8 atoms, 100 k-points): 12 s (bands at 28 k-points) and 14 s (bands at 1 k-point) on 4 vCPUs (AMD EPYC).", "r²SCAN+rVV10 single point with band energies, 5 runs (8 atoms, 100 k-points): from 8 s (bands at 97 k-points) to 18 s (bands at 228 k-points) on 16 vCPUs (AMD EPYC), summing to 72 s.", "BoltzTraP2, band interpolation and Boltzmann transport (8 atoms, 5 bands, 590 irreducible k-points): 17 s on 4 vCPUs (AMD EPYC).", "Together these used 22 vCPU-minutes."]}}